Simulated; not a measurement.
{"formula": "Ti7TaN8", "space_group": "Fm-3m", "property": "vacancy", "of": {"defect": "Ta vacancy", "charge": 0}, "method": {"name": "r²SCAN supercell, relaxed in a fixed cell", "program": "dft", "known_error": "In 25 pure metals the vacancy's energy was 0.3 eV from the measured one on average and up to 1.1 eV off; no alloy or metallic compound was checked, and of magnetic compounds only two oxides, whose O vacancies were 0.3 and 0.9 eV too high."}, "notes": ["It is in a supercell of 96 atoms that repeats every 10.4 Å.", "In the compound the chemical potential of Ta is at most its element's, and wherever it is lower, the vacancy costs less by as much.", "The values leave out spin–orbit coupling."], "values": {"formation_energy_with_its_atom_put_in_its_element_eV": 1.18, "the_same_with_no_atom_moved_eV": 2.31, "element_as": "bcc Ta (space group Im-3m)", "change_of_net_moment_muB": 0.0}, "structure": {"cell": {"a": 8.513}, "sites": [["Ti", "4a", 0, 0, 0], ["Ti", "24d", 0, 0.25, 0.25], ["Ta", "4b", 0.5, 0.5, 0.5], ["N", "8c", 0.25, 0.25, 0.25], ["N", "24e", 0.2483, 0, 0]], "relaxed_in": "r²SCAN", "starting_structure": "an ordered model of a disordered alloy, made by putting other elements into a structure from the Materials Project or the Crystallography Open Database and relaxing it with the learned potential PET-OMat"}, "ground_state": {"method": "r²SCAN", "program": "dft", "energy_above_hull_meV_per_atom": 30, "magnetic_order": "none"}, "notes_on_the_results": {"notes": ["Relaxing moves the nearest atoms: 6 N by 0.04 Å outwards on average.", "A learned potential (PET-OMat) gave DFT its first guess, and found no other low minimum by pushing the atoms around this vacancy."]}, "run_times": {"this_property": ["The learned potential PET-OMat, relaxations of a supercell with a vacancy (95 atoms, 1 defect position): 25 s on 16 vCPUs (Intel Xeon).", "r²SCAN relaxation in a fixed cell, 2 runs (3×3×3 k-mesh, 5 steps): 50 s (95 atoms) and 58 s (96 atoms) on 16 vCPUs (AMD EPYC).", "r²SCAN single point, 4 runs (95 atoms): from 32 s (3×3×3 k-mesh) to 2.9 min (180 k-points) on 16 vCPUs (AMD EPYC), summing to 5.6 min.", "r²SCAN single point, 2 runs (16 atoms): 9 s (162 k-points) and 68 s (1,080 k-points) on 4 vCPUs.", "Together these used 2.2 vCPU-hours.", "Its runs, timed or not, include those on the perfect crystal, but not any shared ones behind its element's energy."]}}